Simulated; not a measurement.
{"formula": "KSrVSe4", "space_group": "P2_1/m", "property": "relaxed structure and formation energy", "method": {"name": "r²SCAN+rVV10", "program": "dft"}, "notes": ["A learned potential took the relaxation's first steps, and DFT finished it. No distortion of lower symmetry was looked for, except any that an order of spins or orbitals brings, so the crystal may be unstable against one.", "The hull is built from a list of measured and predicted phases of these elements, in the same method. Most of those were relaxed by a learned potential and then loosely by DFT, which in a few left the potential's cell as it was.", "In our tests the cohesive energies of 22 transition metals missed by 0.4 eV per atom on average, and a compound carries its elements' errors in proportion.", "A label such as Se1 counts that element's sites, in the structure's order.", "Our list of phases has no other structure of this formula, so none was compared.", "The gap in r²SCAN+rVV10 is typically 20 to 30% too narrow, by our tests."], "values": {"formation_energy_eV_per_atom": -1.407, "energy_above_hull_meV_per_atom": 0, "cohesive_energy_eV_per_atom": 4.07, "band_gap_eV": 1.18, "gap_is_direct": false, "least_direct_gap_eV": 1.22, "density_g_per_cm3": 4.03, "volume_Å3_per_atom": 29.03, "magnetic_order": "none", "dimensions_of_bonding": 3, "is_polar": false, "nearest_neighbours_Å": {"V–Se": 2.26, "Sr–Se": 3.11, "K–Se": 3.34}, "neighbours": {"K": "8 Se at 3.34 to 3.56 Å", "Sr": "8 Se at 3.11 to 3.59 Å [1 more Se at 3.99 Å]", "V": "4 Se (1 at 2.26 and 3 at 2.27 Å) [VSe₄ tetrahedron, angles 103 to 113°]", "Se1": "1 V at 2.27 Å, 3 Sr (1 at 3.14 and 2 at 3.59 Å) and 1 K at 3.37 Å", "Se2": "1 V at 2.26 Å, 1 Sr at 3.11 Å and 3 K (1 at 3.34 and 2 at 3.56 Å)", "Se3": "1 V at 2.27 Å, 2 Sr at 3.15 and 3.23 Å and 2 K at 3.41 and 3.42 Å"}, "shortest_distances_of_other_pairs_Å": {"Sr–V": 3.62, "K–V": 3.95}, "lowest_mixture_of_other_formulas": [{"formula": "K3VSe4", "space_group": "Pnma", "share_of_atoms": 0.381, "formation_energy_eV_per_atom": -1.254, "structure_is_from": "Alexandria"}, {"formula": "SrSe", "space_group": "Fm-3m", "share_of_atoms": 0.286, "formation_energy_eV_per_atom": -2.388, "structure_is_from": "the Materials Project"}, {"formula": "V5Se8", "space_group": "C2/m", "share_of_atoms": 0.171, "formation_energy_eV_per_atom": -0.987, "structure_is_from": "the Materials Project"}, {"formula": "V2Se9", "space_group": "C2/c", "share_of_atoms": 0.163, "formation_energy_eV_per_atom": -0.471, "structure_is_from": "the Materials Project"}], "energy_above_that_mixture_meV_per_atom": -2}, "structure": {"cell": {"a": 6.889, "b": 6.906, "c": 8.99, "beta": 108.12}, "sites": [["K", "2e", 0.2134, 0.25, 0.4257], ["Sr", "2e", 0.2711, 0.25, 0.9545], ["V", "2e", 0.7001, 0.25, 0.802], ["Se", "2e", 0.8788, 0.25, 0.0614], ["Se", "2e", 0.9037, 0.25, 0.6469], ["Se", "4f", 0.4851, 0.5077, 0.7489]], "relaxed_in": "r²SCAN+rVV10", "before_relaxation": {"source": "a calculated one from the Alexandria database", "space_group": "P2_1/m", "cell": {"a": 7.007, "b": 7.03, "c": 9.24, "beta": 107.59}, "sites": [["K", "2e", 0.2225, 0.25, 0.43], ["Sr", "2e", 0.2698, 0.25, 0.9544], ["V", "2e", 0.7039, 0.25, 0.8087], ["Se", "2e", 0.8813, 0.25, 0.0612], ["Se", "2e", 0.9061, 0.25, 0.6553], ["Se", "4f", 0.4909, 0.5066, 0.7582]]}}, "notes_on_the_results": {"notes": ["Through its 8 Se, Sr shares edges with 4 Sr and 4 V, and corners with 2 Sr. Through its 4 Se, V shares edges with 4 Sr. That count leaves out K.", "The formation energy is relative to bcc K, fcc Sr (ferromagnetic in r²SCAN+rVV10, unlike the real metal; the moments lower that metal by about 8 meV per Sr atom), bcc V and trigonal Se.", "The relaxed crystal is itself among the listed phases, one from Alexandria.", "No moments survive from a start with parallel spins.", "The band gap is indirect, from a point near k = (0.27, 0, 0) to Γ. At their nearest, the two edges' k-points lie 0.26 Å⁻¹ apart. The least direct gap lies at Γ. Here k is in the reciprocal axes of the conventional cell."], "on_the_method": {"known_error": "On compounds with a large volume per atom in our tests, it missed measured formation enthalpies by 0.06 eV per atom and volumes by 1.7% on average. Its competing phases and elements may have used any of our builds. Put on one zero, their energies agreed within 0.13 meV per atom in nine of ten, but about one magnetic run in fifty ended in another state."}}, "run_times": {"relaxation_and_ground_state": ["The learned potential PET-OMat, first guess at the structure, which DFT may not use (14 atoms): 7 s on 4 vCPUs (AMD EPYC).", "r²SCAN+rVV10 single point (14 atoms, 24 k-points, spin-polarised): 24 s on 4 vCPUs (Intel Xeon).", "r²SCAN+rVV10 single point (14 atoms, 96 k-points): 17 s on 16 vCPUs (Intel Xeon).", "r²SCAN+rVV10 relaxation (14 atoms, 24 k-points, 7 steps): 14 s on 16 vCPUs (Intel Xeon).", "r²SCAN+rVV10 single point with band energies, 2 runs (14 atoms, 24 k-points): 14 s (bands at 27 k-points) and 18 s (bands at 76 k-points) on 16 vCPUs (Intel Xeon).", "r²SCAN+rVV10 single point with band energies (14 atoms, 24 k-points, bands at 11 k-points): 21 s on 4 vCPUs (Intel Xeon).", "Together these used 20 vCPU-minutes."]}}